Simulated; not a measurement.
{"formula": "Cs2LaNpS4", "space_group": "P-3m1", "property": "refractive index and optical absorption", "method": {"name": "r²SCAN+rVV10 by independent particles, moved to HSE06's gap, without excitons, local fields, phonons or spin–orbit coupling", "program": "dft", "known_error": "In our test on PbTe, whose gap spin–orbit coupling nearly closes, this method falsely made it a solar cell of 28% efficiency."}, "notes": ["Spin–orbit coupling, which is left out, splits a partly filled f shell, and may change the gap and this spectrum markedly.", "The onsets share the error of HSE06's gap. We have no test on such magnets, and in our tests on four magnetic dioxides of actinides HSE06 missed the measured gap by 0.3 eV on average.", "The remaining notes are on the crystal's structure and ground state.", "A partly filled 5f shell has several states in r²SCAN, and a calculation can end in one that is up to 0.1 eV per atom above the lowest, with another gap and another ranking of the magnetic orders.", "The ground state's moments on neptunium are the spins alone, without the orbital moments that spin–orbit coupling brings. The real moments on neptunium, and their order, may be quite different, or they may vanish.", "r²SCAN puts the filled 5f levels of neptunium too high and the empty ones too low, so the real gap may be much wider than r²SCAN's.", "The ground state's two gaps alone don't show whether spin–orbit coupling has inverted the bands.", "With spin–orbit coupling a gap in r²SCAN+rVV10 is usually too narrow, unless the bands are inverted, so it needn't be nearer the real one than the gap without.", "r²SCAN+rVV10 can choose the wrong magnetic order, or give one to a crystal that really has none."], "caution": "Some of these results are doubtful; see the notes after them.", "values": {"refractive_index_at_long_wavelengths": 2.25, "electronic_permittivity": 5.05, "refractive_index_at_589_nm": 2.47, "refractive_index_at_589_nm_by_polarisation": {"across c": 2.59, "along c": 2.22}, "birefringence_at_long_wavelengths": 0.26, "birefringence_at_589_nm": 0.574, "abbe_number": null, "onset_of_direct_absorption_at_1_per_μm_eV": 1.56, "onset_above_band_gap_eV": 0.12, "onset_of_direct_absorption_at_10_per_μm_eV": 2.12, "direct_absorption_at_589_nm_per_μm": 8.7, "efficiency_of_an_ideal_solar_cell_0.5_μm_thick_by_direct_absorption_percent": 27.8}, "structure": {"cell": {"a": 4.246, "c": 16.052}, "sites": [["Cs", "2d", "1/3", "2/3", 0.2523], ["La", "1a", 0, 0, 0], ["Np", "1b", 0, 0, 0.5], ["S", "2d", "1/3", "2/3", 0.5918], ["S", "2d", "1/3", "2/3", 0.9034]], "relaxed_in": "r²SCAN+rVV10", "starting_structure": "a calculated one from the Open Quantum Materials Database"}, "ground_state": {"method": "r²SCAN+rVV10", "program": "dft", "energy_above_hull_meV_per_atom": 2, "magnetic_order": "ferromagnetic", "kind_of_order_is_decided_in_this_method": false}, "notes_on_the_results": {"notes": ["Spin–orbit coupling takes much of r²SCAN+rVV10's gap, so this spectrum, which lacks it, may be far from the real one.", "Every transition is moved up by 0.89 eV, which makes the least direct gap 1.55 eV, as in HSE06. The band gap in HSE06 is 1.44 eV, and without phonons nothing is absorbed between the two.", "The transition across r²SCAN+rVV10's least direct gap, at M, is weak: its Kane energy 2|p|²/m is 0.43 eV, as a mean over polarisations (0.65 across c and 0.00 along c). The first transition at that point whose mean Kane energy is 1 eV or more lies 2.39 eV higher.", "Some polarisation reaches 1 per μm at 1.55 eV, and at 1.72 eV all of them do, a spread of 0.17 eV. By axis, it is first reached at 1.55 eV across c and 1.71 eV along c.", "Up to 9 eV, the mean ε₂, smoothed by 0.1 eV, has peaks of 1.9 at 2.1 eV, 1.1 at 2.9 eV, 5.3 at 5.5 eV and 7.3 at 8.3 eV.", "Light of 589 nm lies above the direct gap, so the index there is the real part of a complex one, which we haven't tested and which can change fast with the wavelength. The mean index doesn't rise from 656 nm to 486, where it is 2.39 and 2.22, so it has no Abbe number.", "Sunlight (AM1.5G) offers 31.2 mA/cm² above the band gap of 1.44 eV, of which a film 500 nm thick on a mirror, with no reflection at its front, absorbs 26.5 by direct transitions. With only the radiative loss of a perfect absorber with that gap, a film's efficiency would be 27.8%. That is as uncertain as the absorption near the edge.", "The shift exceeds the gap that it corrects, so the strength of the absorption near the edge is uncertain. Where that absorption is strong, the index is uncertain too, even at long wavelengths. In a magnet one shift for all transitions is crude, and those within an ion's own shell, which colour many such crystals, are missing. Its magnetic order, with its orbitals, has less symmetry than the given structure, and so adds to any difference between polarisations. Domains, or warmth, would average that part out. With Np, spin–orbit coupling could lower the edge by anything from almost nothing to about 1.2 eV, and no value from this spectrum is corrected for that. If p, d or f levels of Np form a band edge, spin–orbit coupling mixes them, which can brighten a weak or forbidden transition, though not one that parity forbids, and can shrink the spread between polarisations. r²SCAN+rVV10 misplaces the f levels of La and Np, so the transitions from or to them are unreliable.", "The order of its spins splits polarisations that the given structure makes alike, so the spread of the onsets is unsure, and the birefringence may owe something to that order.", "The remaining notes are on the crystal's structure and ground state.", "The magnetic order is undecided, since the lowest states are too close to rank with confidence."]}, "run_times": {"this_property": ["HSE06 single point with band energies, 2 runs (8 atoms, 30 k-points, bands at 5 k-points, spin-polarised): 4.8 to 7.3 min each on 16 vCPUs (Intel Xeon).", "PBEsol+U single point, 2 runs (8 atoms, 12 k-points, spin-polarised): 14 s to 1.8 min each on 4 vCPUs (Intel Xeon).", "PBEsol+U search for the lowest filling of the orbitals (8 atoms, 12 k-points, spin-polarised, light settings): 28 s on 4 vCPUs (Intel Xeon).", "r²SCAN+rVV10 single point with independent-particle optics, 2 runs (8 atoms, 160 k-points, spin-polarised): 43 s (1 k-point for the optics, 38 empty bands) and 7.6 min (68 empty bands, k·p interpolation between the k-points) on 16 vCPUs.", "Together these used 5.6 vCPU-hours."]}}